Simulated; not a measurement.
{"formula": "BaAg3Se3", "space_group": "P6_3/m", "property": "band gap", "method": {"name": "HSE06, without phonons or spin–orbit coupling", "program": "dft", "known_error": "In our tests HSE06 closed several narrow gaps, of up to 0.3 eV, and an optical one of 0.75 eV. A zero can also be false where the real crystal has a lower symmetry."}, "notes": ["The calculation keeps the crystal's symmetry, so it could miss a gap that needs orbitals or charges to order, or atoms to pair."], "structure": {"cell": {"a": 10.174, "c": 4.504}, "sites": [["Ag", "6h", 0.3762, 0.0448, 0.25], ["Ba", "2c", "1/3", "2/3", 0.25], ["Se", "6h", 0.4144, 0.3147, 0.25]], "relaxed_in": "r²SCAN+rVV10", "starting_structure": "a calculated one from the Alexandria database"}, "values": {"band_gap_eV": 0.0}, "ground_state": {"method": "r²SCAN+rVV10", "program": "dft", "energy_above_hull_meV_per_atom": 128, "band_gap_eV": 0.0, "magnetic_order": "none"}, "run_times": {"this_property": ["HSE06 single point with band energies (14 atoms, 54 k-points, bands at 3 k-points): 87 s on 16 vCPUs (Intel Xeon).", "HSE06 single point (14 atoms, 54 k-points): 18 s on 16 vCPUs (AMD EPYC).", "Together these used 28 vCPU-minutes."]}}